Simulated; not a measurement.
{"formula": "K2CePaSe4", "space_group": "P2/m", "property": "Bader charges", "method": {"name": "r²SCAN+rVV10, with Bader's analysis of the density", "program": "our DFT code", "known_error": "In our tests on over 100 crystals, our DFT code's and VASP's mean charges of an element differed by 0.01 e in the median, and by about 0.3 e at most, in perchlorates, where our DFT code's match a calculation with all the electrons."}, "notes": ["A Bader charge is not an oxidation state: in a salt it's usually smaller, and in an alloy it also counts how the atoms share the space.", "Our own script averages the atoms' charges, and gives any maximum of the density on a bond between two like atoms of a non-metal or metalloid to those atoms.", "Electrons between the atoms, as in an electride, count as an atom's unless the density has a maximum there.", "The values leave out spin–orbit coupling.", "The remaining notes are on the crystal's structure and ground state.", "Few compounds of Pa have been made, so a missing competing phase is likelier than usual.", "r²SCAN leaves the 4f electron of trivalent Ce at the Fermi level, which can make an insulator a metal. A partly filled 4f shell has several states in r²SCAN, and a calculation can end in one that is up to 0.1 eV per atom above the lowest.", "A partly filled 5f shell has several states in r²SCAN, and a calculation can end in one that is up to 0.1 eV per atom above the lowest, with another gap and another ranking of the magnetic orders.", "r²SCAN puts the filled 5f levels of protactinium too high and the empty ones too low, which can close a gap, and then makes its magnetic order unreliable.", "r²SCAN+rVV10 can give a metal moments that are too large, or that the real one lacks, and can choose the wrong order."], "caution": "The crystal's structure or ground state is in some doubt; see the notes after the results.", "structure": {"cell": {"a": 7.476, "b": 4.283, "c": 7.983, "beta": 108.07}, "sites": [["K", "1a", 0, 0, 0], ["K", "1e", 0.5, 0.5, 0], ["Ce", "1f", 0, 0.5, 0.5], ["Pa", "1g", 0.5, 0, 0.5], ["Se", "2m", 0.2453, 0, 0.716], ["Se", "2n", 0.268, 0.5, 0.2858]], "relaxed_in": "r²SCAN+rVV10", "starting_structure": "a calculated one from the Alexandria database"}, "values": {"mean_charges_e": {"K": 0.79, "Ce": 1.75, "Pa": 1.95, "Se": -1.32}, "mean_basin_volumes_Å3": {"K": 21.4, "Ce": 21.8, "Pa": 23.2, "Se": 38.8}}, "ground_state": {"method": "r²SCAN+rVV10", "program": "our DFT code", "energy_above_hull_meV_per_atom": 27, "magnetic_order": "ferromagnetic", "kind_of_order_is_decided_in_this_method": false}, "notes_on_the_results": {"notes": ["The remaining notes are on the crystal's structure and ground state.", "The ground state's moments on protactinium are the spins alone, without the orbital moments that spin–orbit coupling brings. The real moments on protactinium, and their order, may be quite different, or they may vanish.", "The magnetic order is undecided, since the lowest states are too close to rank with confidence.", "Spin–orbit coupling takes the ground state's density of states at the Fermi level from 0.36 to 0.44 per eV per atom."]}, "run_times": {"this_property": ["Our DFT code, r²SCAN+rVV10 single point with Bader charges (8 atoms, 400 k-points, spin-polarised): 10 min on 16 vCPUs (Intel Xeon)."]}}